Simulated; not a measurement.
{"formula": "C20H38N2O8", "space_group": "P-1", "property": "effective masses", "method": {"name": "r²SCAN+rVV10 without spin–orbit coupling or phonons, as the bare bands' conductivity masses, averaged over each edge's carriers at 300 K", "program": "The DFT code and BoltzTraP2 26.3.1"}, "notes": ["A carrier's mass is the harmonic mean over directions.", "The distance to the next band is the least at one k-point, among the states within 0.1 eV of the edge.", "A density-of-states mass gives the effective density of states at 300 K, and can lie under the conductivity mass where a band isn't parabolic.", "Coordinates of k are in the reciprocal axes of the conventional cell.", "The remaining notes are on the crystal's structure and ground state.", "In a crystal of molecules, the gap in r²SCAN+rVV10 was typically 35 to 45% narrower than by G₀W₀ in our tests."], "structure": {"cell": {"a": 7.259, "b": 7.92, "c": 10.232, "alpha": 99.59, "beta": 105.22, "gamma": 107.6}, "sites": [["C", "2i", 0.0206, 0.1837, 0.1561], ["C", "2i", 0.0593, 0.2716, 0.309], ["C", "2i", 0.1474, 0.3531, 0.908], ["C", "2i", 0.1738, 0.2112, 0.6951], ["C", "2i", 0.2485, 0.4018, 0.0655], ["C", "2i", 0.2516, 0.5793, 0.459], ["C", "2i", 0.3176, 0.1505, 0.6333], ["C", "2i", 0.3398, 0.1528, 0.1555], ["C", "2i", 0.3944, 0.7463, 0.4372], ["C", "2i", 0.4602, 0.7829, 0.8724], ["H", "2i", -0.0101, 0.2531, 0.8746], ["H", "2i", 0.0405, 0.9656, 0.8651], ["H", "2i", 0.0288, 0.0951, 0.6692], ["H", "2i", 0.0771, 0.7893, 0.6622], ["H", "2i", 0.0915, 0.7758, 0.9127], ["H", "2i", 0.1399, 0.4763, 0.8749], ["H", "2i", 0.1375, 0.319, 0.6503], ["H", "2i", 0.1873, 0.2455, 0.3755], ["H", "2i", 0.1709, 0.6236, 0.527], ["H", "2i", 0.1909, 0.4961, 0.1175], ["H", "2i", 0.2301, 0.0568, 0.5274], ["H", "2i", 0.3084, 0.8098, 0.3691], ["H", "2i", 0.3396, 0.5052, 0.5123], ["H", "2i", 0.3551, 0.6554, 0.7927], ["H", "2i", 0.3899, 0.0753, 0.6982], ["H", "2i", 0.4129, 0.4749, 0.0946], ["H", "2i", 0.3947, 0.8888, 0.8638], ["H", "2i", 0.4828, 0.8468, 0.54], ["H", "2i", 0.4787, 0.7571, 0.9755], ["O", "2i", 0.1078, 0.4631, 0.3271], ["O", "2i", 0.2667, 0.2778, 0.843], ["O", "2i", 0.2983, 0.0233, 0.2093], ["O", "2i", 0.4699, 0.306, 0.6247], ["N", "2i", 0.2087, 0.2415, 0.122]], "relaxed_in": "r²SCAN+rVV10", "starting_structure": "a measured one from the Crystallography Open Database"}, "values": {"electron_mass_mₑ": 8.7, "electron_masses_by_direction_mₑ": {"at 26° from the normal to the bc plane": 5.7, "at 11° from [011]": 10, "at 24° from [110]": 14}, "electron_density_of_states_mass_mₑ": 5.8, "effective_density_of_conduction_states_at_300_K_per_cm3": 3.5e+20, "conduction_bottom_at": "zone-boundary point k = (0.5, 0, 0)", "distance_to_the_next_conduction_band_eV": 0.0, "hole_mass_mₑ": 7.6, "hole_masses_by_direction_mₑ": {"at 6° from [011]": 4.5, "at 5° from [110]": 8.5, "at 22° from [1−11]": 20}, "hole_density_of_states_mass_mₑ": 7.5, "effective_density_of_valence_states_at_300_K_per_cm3": 5.2e+20, "valence_top_at": "near k = (0.31, 0.2, 0.23)", "distance_to_the_next_valence_band_eV": 0.04}, "ground_state": {"method": "r²SCAN+rVV10", "program": "dft", "energy_above_hull_meV_per_atom": 183, "magnetic_order": "none"}, "notes_on_the_results": {"notes": ["The remaining notes are on the crystal's structure and ground state.", "Its volume ends 5% smaller than in the measured structure from which it began. The calculation leaves out thermal and zero-point expansion."], "on_the_method": {"known_error": "We have no test on crystals of molecules or on bands as narrow as its electrons' and holes', whose masses depend strongly on the functional, and whose real carriers often hop as small polarons."}}, "run_times": {"this_property": ["r²SCAN+rVV10 single point with band energies, 5 runs (68 atoms, 24 k-points): from 6 s (bands at 1 k-point) to 37 s (bands at 320 k-points) on 16 vCPUs, summing to 2.2 min.", "BoltzTraP2, band interpolation and Boltzmann transport (68 atoms, 8 bands, 304 irreducible k-points): 3 s on 4 vCPUs (AMD EPYC).", "Together these used 35 vCPU-minutes."]}}